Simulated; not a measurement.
{"formula": "La2Co2Sn2C", "space_group": "C2/m", "property": "relaxed structure and formation energy", "method": {"name": "r²SCAN", "program": "dft", "known_error": "On alloys and other crystals with few anions or none in our tests, it missed measured formation enthalpies by 0.05 eV per atom and volumes by 1.5% on average. Its competing phases and elements may have used one too. Put on one zero, their energies agreed within 0.13 meV per atom in nine of ten, but about one magnetic run in fifty ended in another state."}, "notes": ["A learned potential took the relaxation's first steps, and DFT finished it. No distortion of lower symmetry was looked for, except any that an order of spins or orbitals brings, so the crystal may be unstable against one.", "The values with spin–orbit coupling rest on a further run, with no atom moved. All the others leave it out.", "The hull is built from a list of measured and predicted phases of these elements, in the same method. Most of those were relaxed by a learned potential and then loosely by DFT, which in a few left the potential's cell as it was.", "In our tests the cohesive energies of 22 transition metals missed by 0.4 eV per atom on average, and a compound carries its elements' errors in proportion.", "The states at the Fermi level are averaged over about 0.1 eV.", "Our list of phases has no other structure of this formula, so none was compared.", "r²SCAN puts the magnetic metals Cr, Fe and Co too low in energy beside many of their compounds, so one that has been made can seem unstable, most of all where that element is among its competing phases. In our tests, the formation energies of CoSb, Co₂P, Zr₂Co, HfCo₂, FeGe, FeSi and Cr₃Si lay about 0.1 to 0.2 eV per atom above measured ones, but those of Pt's alloys with Cr or Fe (CrPt₃, FePt, FePt₃ and Fe₃Pt) lay about as far below. r²SCAN puts grey tin, the reference for Sn, about 0.1 eV per atom too far below white tin, the metal (against the real difference in Mehl et al., arXiv:2010.07168). So a metal's formation energy can be about 0.1 eV too high for each Sn atom, as our fit to measured intermetallics also finds, with a wide scatter. That changes its energy above the hull only where elemental Sn is a competing phase."], "values": {"formation_energy_eV_per_atom": -0.476, "energy_above_hull_meV_per_atom": 49, "cohesive_energy_eV_per_atom": 4.97, "band_gap_eV": 0.0, "states_at_fermi_level_per_eV_per_atom": 0.57, "unenhanced_sommerfeld_coefficient_mJ_per_K2_per_mol_of_atoms": 1.35, "density_g_per_cm3": 7.39, "volume_Å3_per_atom": 20.71, "magnetic_order": "none", "formation_energy_with_spin_orbit_eV_per_atom": -0.478, "band_gap_with_spin_orbit_eV": 0.0, "states_at_fermi_level_with_spin_orbit_per_eV_per_atom": 0.57, "dimensions_of_bonding": 3, "is_polar": false, "nearest_neighbours_Å": {"Co–C": 1.71, "Co–Sn": 2.54, "La–C": 2.8}, "neighbours": {"La": "2 C at 2.80 Å (102° apart), 5 Co (2 at 3.21, 1 at 3.30 and 2 at 3.35 Å), 6 Sn at 3.41 to 3.52 Å and 1 La at 3.52 Å", "Co": "1 C at 1.71 Å, 3 Sn (2 at 2.54 and 1 at 2.65 Å) and 5 La (2 at 3.21, 1 at 3.30 and 2 at 3.35 Å)", "Sn": "3 Co (2 at 2.54 and 1 at 2.65 Å), 3 Sn (1 at 3.28 and 2 at 3.53 Å) and 6 La at 3.41 to 3.52 Å", "C": "2 Co at 1.71 Å (180° apart) and 4 La at 2.80 Å [CCo₂La₄ octahedron, angles 78 to 102°]"}, "shortest_distances_of_other_pairs_Å": {"Co–Co": 3.42}, "lowest_mixture_of_other_formulas": [{"formula": "LaSn", "space_group": "Cmcm", "share_of_atoms": 0.571, "formation_energy_eV_per_atom": -0.919, "structure_is_from": "the Materials Project"}, {"formula": "Co", "share_of_atoms": 0.286}, {"formula": "C", "share_of_atoms": 0.143}], "energy_above_that_mixture_meV_per_atom": 49}, "structure": {"cell": {"a": 11.199, "b": 4.351, "c": 7.44, "beta": 126.91}, "sites": [["La", "4i", 0.4426, 0, 0.1744], ["Co", "4i", 0.1782, 0, 0.2442], ["Sn", "4i", 0.1761, 0, 0.5978], ["C", "2a", 0, 0, 0]], "relaxed_in": "r²SCAN", "before_relaxation": {"source": "a calculated one from the Open Quantum Materials Database", "space_group": "C2/m", "cell": {"a": 11.178, "b": 4.367, "c": 7.43, "beta": 126.61}, "sites": [["La", "4i", 0.4432, 0, 0.1737], ["Co", "4i", 0.1798, 0, 0.245], ["Sn", "4i", 0.1738, 0, 0.5975], ["C", "2a", 0, 0, 0]]}}, "notes_on_the_results": {"notes": ["The formation energy is relative to double hcp La, ferromagnetic fcc Co (lower in r²SCAN than its usual form), grey Sn and graphite.", "No lower state came from starting with parallel or opposed spins."]}, "run_times": {"relaxation_and_ground_state": ["The learned potential PET-OMat, first guess at the structure, which DFT may not use (7 atoms): 19 s on 4 vCPUs (AMD EPYC).", "r²SCAN single point, 7 runs (7 atoms): from 10 s (240 k-points, light settings) to 34 s (240 k-points, spin-polarised, light settings) on 4 vCPUs (AMD EPYC), summing to 2.4 min.", "r²SCAN single point, 5 runs: from 10 s to 19 s (both of those: 14 atoms, 120 k-points, spin-polarised, light settings) on 16 vCPUs (AMD EPYC), summing to 66 s.", "r²SCAN relaxation (7 atoms, 288 k-points, 6 steps): 13 s on 16 vCPUs (AMD EPYC).", "r²SCAN single point with band energies (7 atoms, 360 k-points, bands at 418 k-points): 19 s on 16 vCPUs (AMD EPYC).", "r²SCAN single point with density of states (7 atoms, 144 k-points, 1,152-point k-mesh for the density of states): 11 s on 16 vCPUs (AMD EPYC).", "r²SCAN+SOC single point with density of states (7 atoms, 144 k-points, 1,152-point k-mesh for the density of states): 54 s on 16 vCPUs (AMD EPYC).", "Together these used 54 vCPU-minutes."]}}